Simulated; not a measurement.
{"formula": "Cu3Ag", "space_group": "Pm-3m", "property": "dilute substitutional solute", "of": {"solute": "Ca"}, "method": {"name": "r²SCAN supercell, relaxed in a fixed cell and corrected for its strain", "program": "dft", "known_error": "In pure non-magnetic metals, plain r²SCAN missed 22 measured heats of solution by 0.13 eV on average and up to 0.5, 32 changes of volume by 0.6 Å³ and up to 3.8, with transition metals' the worst, and 18 bindings with a vacancy by 0.07 eV and up to 0.2, and all three heats at saturation were 0.3 to 0.7 eV too high; no compound was checked."}, "notes": ["One atom of Ca took the place of one of Cu or Ag in a supercell of 64 atoms that repeats every 10.5 Å, and the atoms were relaxed in the fixed cell. Each of two unlike sites was calculated.", "No site between the atoms was calculated. Each relaxation kept its starting symmetry, so a lower form with less would have been missed. Zero-point motion and the entropy of vibrations are left out."], "caution": "Some of these results are doubtful; see the notes after them.", "structure": {"cell": {"a": 3.727}, "sites": [["Cu", "3c", 0, 0.5, 0.5], ["Ag", "1a", 0, 0, 0]], "relaxed_in": "r²SCAN", "starting_structure": "an ordered model of a disordered alloy, made by putting other elements into a structure from the Materials Project or the Crystallography Open Database and relaxing it with the learned potential PET-OMat"}, "values": {"replaces": "Cu", "heat_of_solution_from_its_element_eV": 0.54, "chemical_potential_of_the_replaced_atom_for_that_heat_from_its_element_eV": 0.0, "heat_of_solution_at_saturation_eV": 1.52, "change_of_volume_Å3_per_solute_atom": 15.2}, "ground_state": {"method": "r²SCAN", "program": "dft", "energy_above_hull_meV_per_atom": 101, "magnetic_order": "none"}, "notes_on_the_results": {"notes": ["Its heat of solution on Cu is 0.54 eV, counted from fcc Ca (space group Fm-3m). That is for the growth of the host that favours the solute most, with a chemical potential, counted from the element at 0 K, of 0.00 eV for Cu, in equilibrium with elemental Ag. It would be 0.60 eV on Ag, in the growth that favours each. At saturation the heat on Cu is 1.52 eV, with chemical potentials, counted from the elements at 0 K, of −0.98 eV for Ca and 0.00 eV for Cu, in equilibrium with elemental Cu and solid Ca₂Ag₇ from the Materials Project. The higher that is, the less dissolves. The host lies 101 meV per atom above its competing phases, which set the chemical potentials. Its own atoms' are on average that much higher, and one element's may be several times that, which would shift the heats.", "Relaxing moves the nearest atoms: 8 Cu by 0.14 Å outwards on average; 4 Ag by 0.10 Å outwards on average. By the cell's stress and the host's bulk modulus, each atom of Ca would swell the crystal by 15.2 Å³, or 117% of a mean atom's volume. For the fixed cell's strain, 0.08 eV has been taken off its energy there. For so large a misfit, larger cells changed the heats by up to 0.2 eV in our tests. No moment was put on the solute.", "The remaining notes are on the crystal's structure and ground state.", "Another structure of this formula, one from OQMD in space group P4/nmm, lies 43 meV per atom below the crystal."]}, "run_times": {"this_property": ["Choice of a supercell: 3 s on 16 vCPUs (AMD EPYC).", "r²SCAN single point, 3 runs (4 atoms, 3,456 k-points): 8 to 23 s each on 4 vCPUs (AMD EPYC), summing to 40 s.", "r²SCAN single point, 4 runs (64 atoms): from 25 s (3×3×3 k-mesh, spin-polarised) to 1.7 min (6×6×6 k-mesh) on 16 vCPUs (AMD EPYC), summing to 3.9 min.", "r²SCAN relaxation in a fixed cell, 4 runs (64 atoms, 3×3×3 k-mesh): from 26 s (4 steps) to 47 s (6 steps) on 16 vCPUs (AMD EPYC), summing to 2.4 min.", "Together these used 1.7 vCPU-hours.", "Its runs, timed or not, include those on the perfect crystal, but not any shared ones behind its elements' energies and its competing phases."]}}